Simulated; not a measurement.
{"formula": "Zr4NiC3", "space_group": "P6_3/mmc", "property": "optical response and colour of a metal", "method": {"name": "r²SCAN", "program": "dft", "known_error": "In our tests on 21 metals, its reflectance near 633 nm missed the measured one by 4 percentage points in the median, but by 19 to 28 in copper, TiN and AuAl₂, and in an earlier test by 38 in VN."}, "notes": ["The spectrum is that of independent particles, without local fields or spin–orbit coupling. The free electrons' damping isn't calculated, but taken as 0.1 eV. The transitions between bands are smeared by 0.1 eV, and their lifetimes, which would smooth peaks and dips, are left out.", "A reflectance is a flat surface's at normal incidence, and the colour is that of its mirror reflection in daylight. They and ε are means over polarisations. The film is free-standing and has that mean ε, and the sunlight is AM1.5G. The sphere is far smaller than the wavelength, and a value for a range is a mean over photon energy.", "The lowest plasmon is taken as the first energy at which ε₁ rises through zero with an ε₂ under 2, or under 5 if that zero is sharp. The strongest peak of energy loss can lie far higher. Over 8 eV ε₁ often grazes zero, so the plasmon can be many eV wide, and another zero could have counted. Its energy hasn't been tested against measurement."], "structure": {"cell": {"a": 3.341, "c": 23.509}, "sites": [["Zr", "4e", 0, 0, 0.1697], ["Zr", "4f", "1/3", "2/3", 0.0561], ["Ni", "2c", "1/3", "2/3", 0.25], ["C", "2a", 0, 0, 0], ["C", "4f", "1/3", "2/3", 0.6178]], "relaxed_in": "r²SCAN", "starting_structure": "a calculated one from the Open Quantum Materials Database"}, "values": {"unscreened_plasma_energy_of_free_electrons_eV": 2.5, "least_unscreened_plasma_energy_over_polarisations_eV": 1.93, "polarisation_of_plasmon_and_onset": "across c", "lowest_plasmon_eV": 16.31, "interband_onset_eV": null, "reflectance_percent": {"450 nm": 46, "550 nm": 52, "633 nm": 57, "650 nm": 57}, "permittivity_at_633_nm": {"ε1": -0.56, "ε2": 24}, "interband_ε2": {"0.5 eV": 38, "0.75 eV": 35, "1 eV": 25, "1.25 eV": 29, "1.5 eV": 33, "2 eV": 23, "3 eV": 13, "5 eV": 9.0}, "plasmonic_quality_−ε1/ε2_at_633_nm": 0.02, "colour_CIELAB": {"L*": 78, "a*": 2, "b*": 8, "C*": 8}, "sunlight_absorbed_by_an_opaque_piece_percent": 46, "daylight_through_a_10_nm_film_percent": 25, "width_of_hyperbolic_range_eV": 0.0, "absorption_of_a_small_sphere_in_water_um2_per_um3": {"400 to 700 nm": 15, "700 to 1350 nm": 4.0}, "mean_interband_ε2_from_800_to_2500_nm": 32}, "ground_state": {"method": "r²SCAN", "program": "dft", "energy_above_hull_meV_per_atom": 94, "magnetic_order": "none"}, "notes_on_the_results": {"notes": ["The free electrons' plasma energy is 2.50 eV (2.7 across c and 1.9 along c). The plasmon is given for light polarised across c, where the crystal conducts best. That polarisation's ε₁ first rises through zero at 0.41 eV, but with an ε₂ of 43 that is too damped to count as a plasmon. The lowest zero that is sharp, or has little loss, is the plasmon at 16.31 eV.", "Up to 8 eV, the mean ε₂ of the transitions between bands has a local peak of 33 at 1.5 eV. For light polarised across c, the ε₂ of the transitions between bands is already over 1 at 0.3 eV, the lowest energy that is looked at, so no onset is given. A clear window, in which it stays under 1 just above the plasmon, is looked for only where the plasmon lies under 5 eV.", "At 633 nm, by axis, ε is 0.62 + 24i across c and −2.9 + 25i along c. Depending on the polarisation, it reflects 56% across c and 59% along c, a contrast of 3 points.", "The absorption of a small sphere of it in water has no strong, clear peak between 0.5 and 5 eV, but rises to 50 μm² per μm³ by 5 eV. The sphere's plasmon needs ε₁ near −3.5 and a small ε₂.", "From 6.16 eV to 6.76 eV, ε₁ is negative for one polarisation and positive for another, and that is the widest of several such stretches. But to count as hyperbolic it has to be larger in size than ε₂ in both, and no such range is 0.05 eV wide. Within that stretch it comes nearest at 6.32 eV, where ε is 0.56 + 7.2i across c and −0.43 + 7.8i along c."]}, "run_times": {"this_property": ["r²SCAN single point with independent-particle optics (16 atoms, 338 k-points, 200 bands, k·p interpolation between the k-points): 4.4 min on 4 vCPUs (Intel Xeon)."]}}